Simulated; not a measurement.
{"formula": "Nb4ZnGa", "space_group": "P4/mcc", "property": "Bader charges", "method": {"name": "r²SCAN, with Bader's analysis of the density", "program": "our DFT code", "known_error": "In our tests on over 100 crystals, our DFT code's and VASP's mean charges of an element differed by 0.01 e in the median, and by about 0.3 e at most, in perchlorates, where our DFT code's match a calculation with all the electrons."}, "notes": ["A Bader charge is not an oxidation state: in a salt it's usually smaller, and in an alloy it also counts how the atoms share the space.", "Our own script averages the atoms' charges, and gives any maximum of the density on a bond between two like atoms of a non-metal or metalloid to those atoms.", "Electrons between the atoms, as in an electride, count as an atom's unless the density has a maximum there."], "structure": {"cell": {"a": 6.271, "c": 5.151}, "sites": [["Nb", "8m", 0.1522, 0.3441, 0], ["Zn", "2a", 0, 0, 0.25], ["Ga", "2c", 0.5, 0.5, 0.25]], "relaxed_in": "r²SCAN", "starting_structure": "a calculated one from the Alexandria database"}, "values": {"mean_charges_e": {"Nb": 0.55, "Zn": -1.07, "Ga": -1.11}, "mean_basin_volumes_Å3": {"Nb": 17.2, "Zn": 15.6, "Ga": 16.9}}, "ground_state": {"method": "r²SCAN", "program": "our DFT code", "energy_above_hull_meV_per_atom": 75, "magnetic_order": "none"}, "run_times": {"this_property": ["Our DFT code, r²SCAN single point with Bader charges (12 atoms, 432 k-points): 29 s on 4 vCPUs (AMD EPYC)."]}}